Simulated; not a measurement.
{"formula": "Ba2In17", "space_group": "R-3m", "property": "plasma frequency and Fermi velocity", "method": {"name": "r²SCAN", "program": "The DFT code and BoltzTraP2 26.3.1", "known_error": "In our tests on 28 metals, its plasma frequencies missed the measured ones by 13% in the median and were mostly too high, most of all in the magnets Fe and FeSn, at 1.7 and 2.6 times the measured."}, "notes": ["BoltzTraP2 interpolated the bands from 2119 irreducible k-points. The sums over the Fermi surface are at 300 K, without spin–orbit coupling. The plasma frequency is Drude's, unscreened. All electrons are taken to have one mean free path λ, which isn't calculated. Correlations that make electrons heavier are left out."], "structure": {"cell": {"a": 10.784, "c": 16.189}, "sites": [["Ba", "6c", 0, 0, 0.3361], ["In", "6c", 0, 0, 0.0989], ["In", "9d", 0.5, 0, 0.5], ["In", "18f", 0.292, 0, 0], ["In", "18h", 0.1617, 0.8383, 0.4784]], "relaxed_in": "r²SCAN", "starting_structure": "a calculated one from the Alexandria database"}, "values": {"plasma_frequency_eV": 4.5, "rms_fermi_velocity_1e5_m_per_s": 7.14, "resistivity_times_mean_free_path_1e-16_ohm_m2": 18.6, "lowest_plasma_frequency_eV": 4.29, "highest_plasma_frequency_eV": 4.89, "resistivity_times_mean_free_path_along_best_axis_1e-16_ohm_m2": 16.5, "resistivity_times_mean_free_path_along_worst_axis_1e-16_ohm_m2": 19.9}, "ground_state": {"method": "r²SCAN", "program": "dft", "energy_above_hull_meV_per_atom": 70, "magnetic_order": "none"}, "notes_on_the_results": {"notes": ["The plasma frequency is 4.29 eV in the ab plane and 4.89 along c, with a root mean square of 4.50. On their own k-mesh, these sums have 0.43 states per eV and atom at the Fermi level.", "The resistivity times λ is 19.9 × 10⁻¹⁶ Ω m² in the ab plane and 16.5 along c, with a harmonic mean of 18.6."]}, "run_times": {"this_property": ["r²SCAN single point with band energies, 12 runs (19 atoms, 108 k-points): from 13 s (bands at 26 k-points) to 1.9 min (bands at 1,059 k-points) on 16 vCPUs, summing to 11 min.", "BoltzTraP2, band interpolation and Boltzmann transport, 6 runs (19 atoms): from 4 s (8 bands, 26 irreducible k-points) to 35 s (10 bands, 2,119 irreducible k-points) on 4 vCPUs (Intel Xeon), summing to 64 s.", "Together these used 3.1 vCPU-hours."]}}